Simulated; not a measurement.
{"formula": "Mn3Sb(PO4)6", "space_group": "R3", "property": "electric field gradients and quadrupole couplings", "method": {"name": "r²SCAN+U (U = 1.7 eV on Mn)", "program": "dft", "known_error": "In our tests on 74 crystals, none a known magnet or with a U, 83 quadrupole couplings lay typically 10% from the measured ones, but small ones can be far off, and in four salts with nearly degenerate d orbitals Fe's Mössbauer splittings were mostly 1.6 to 3 times too large."}, "notes": ["The gradients are for atoms at rest. Vzz is the tensor's principal value of largest size. A coupling is the size of eQVzz/h, for the isotope's tabulated quadrupole moment Q (Stone, IAEA, INDC(NDS)-0833, 2021). A site's number counts its element's sites in the structure's order.", "Spin–orbit coupling is left out, which can move the gradients at and beside Sb. In our tests it moved some heavy elements' by next to nothing, and Bi's in Bi₂Se₃ by over half.", "The gradients are those of the magnetic state, whose order, uneven filling of the orbitals or slight distortion can give a site a gradient or an asymmetry that the structure's symmetry forbids. Where it makes a site's atoms differ, the largest is given. An NQR line leaves out the hyperfine field of that order, which would split it.", "The remaining notes are on the crystal's structure and ground state.", "r²SCAN+U can choose the wrong magnetic order, or give one to a crystal that really has none."], "caution": "Some of these results are doubtful; see the notes after them.", "values": {"sites": {"Mn1": {"Vzz_1e21_V_per_m2": -0.28, "asymmetry": 0.01, "isotope": "55Mn", "quadrupole_coupling_size_MHz": 2.21, "highest_NQR_line_MHz": 0.662}, "Mn2": {"Vzz_1e21_V_per_m2": 0.03}, "Mn3": {"Vzz_1e21_V_per_m2": -0.06, "asymmetry": 0.02, "isotope": "55Mn", "quadrupole_coupling_size_MHz": 0.5, "highest_NQR_line_MHz": 0.15}, "Sb": {"Vzz_1e21_V_per_m2": -0.9, "asymmetry": 0.0, "Vzz_axis": "along c", "isotope": "121Sb", "quadrupole_coupling_size_MHz": 11.9, "highest_NQR_line_MHz": 3.56}, "P1": {"Vzz_1e21_V_per_m2": 2.2, "asymmetry": 0.13}, "P2": {"Vzz_1e21_V_per_m2": -1.59, "asymmetry": 0.78}, "O1": {"Vzz_1e21_V_per_m2": 11.1, "asymmetry": 0.27, "isotope": "17O", "quadrupole_coupling_size_MHz": 6.85, "highest_NQR_line_MHz": 2.03}, "O2": {"Vzz_1e21_V_per_m2": 12.7, "asymmetry": 0.5, "isotope": "17O", "quadrupole_coupling_size_MHz": 7.86, "highest_NQR_line_MHz": 2.26}, "O3": {"Vzz_1e21_V_per_m2": 11.3, "asymmetry": 0.28, "isotope": "17O", "quadrupole_coupling_size_MHz": 7.0, "highest_NQR_line_MHz": 2.07}, "O4": {"Vzz_1e21_V_per_m2": 11.1, "asymmetry": 0.51, "isotope": "17O", "quadrupole_coupling_size_MHz": 6.85, "highest_NQR_line_MHz": 1.96}, "O5": {"Vzz_1e21_V_per_m2": 13.6, "asymmetry": 0.2, "isotope": "17O", "quadrupole_coupling_size_MHz": 8.44, "highest_NQR_line_MHz": 2.51}, "O6": {"Vzz_1e21_V_per_m2": 10.2, "asymmetry": 0.21, "isotope": "17O", "quadrupole_coupling_size_MHz": 6.32, "highest_NQR_line_MHz": 1.88}, "O7": {"Vzz_1e21_V_per_m2": 10.8, "asymmetry": 0.28, "isotope": "17O", "quadrupole_coupling_size_MHz": 6.66, "highest_NQR_line_MHz": 1.97}, "O8": {"Vzz_1e21_V_per_m2": 11.0, "asymmetry": 0.43, "isotope": "17O", "quadrupole_coupling_size_MHz": 6.81, "highest_NQR_line_MHz": 1.97}}}, "structure": {"cell": {"a": 8.128, "c": 21.679}, "sites": [["Mn", "3a", 0, 0, 0], ["Mn", "3a", 0, 0, 0.2101], ["Mn", "3a", 0, 0, 0.5077], ["Sb", "3a", 0, 0, 0.7183], ["P", "9b", 0.0012, 0.712, 0.6065], ["P", "9b", 0.0065, 0.2852, 0.1103], ["O", "9b", 0.0855, 0.866, 0.2591], ["O", "9b", -0.0331, 0.1716, 0.7727], ["O", "9b", 0.008, 0.1959, 0.0484], ["O", "9b", 0.087, 0.8696, 0.5575], ["O", "9b", 0.1395, 0.679, 0.3359], ["O", "9b", 0.2008, 0.4518, 0.8275], ["O", "9b", 0.1371, 0.6345, 0.6135], ["O", "9b", 0.2069, 0.4452, 0.1243]], "relaxed_in": "r²SCAN+U (U = 1.7 eV on Mn)", "starting_structure": "a calculated one from the Materials Project"}, "ground_state": {"method": "r²SCAN+U", "program": "dft", "energy_above_hull_meV_per_atom": 42, "magnetic_order": "ferrimagnetic", "kind_of_order_is_decided_in_this_method": false}, "notes_on_the_results": {"notes": ["By Löwdin's projections, Sb's p orbital along the axis of Vzz holds 0.55 electrons, and the two across it 0.55 each on average. These counts move charge from anions to cations, so they compare only between sites with like neighbours, and to about 0.03 electron. In our tests an imbalance of under 0.2 electron followed the gradient poorly.", "At Mn1, Mn2, Mn3, P1, P2, O1, O2, O3, O4, O5, O6, O7 and O8, a coarser mesh of k-points may change the gradient by up to a quarter, or by 0.04 × 10²¹ V/m² where it is small.", "At Mn2 the asymmetry comes out as 0.05, and 55Mn's coupling and highest NQR line as 0.242 and 0.072 MHz. Only Vzz is given as a value, and it shows only that the gradient is near zero, since in a metal so small a one may be mostly the k-mesh's noise.", "The remaining notes are on the crystal's structure and ground state.", "The crystal's relaxation moved far from the starting structure.", "The magnetic order is undecided, since the lowest states are too close to rank with confidence.", "The electrons with a U may settle in several states, and this is the lowest that a search found in this cell.", "The ground state's Fermi level lies less than 0.1 eV below a gap of about 2.1 eV, with 1 hole between them for every 34 atoms. A functional without exact exchange, or a high symmetry, can spread out a carrier that the real crystal traps.", "The crystal comes out as a metal with its U, which suits insulators: a U favours moments, and an order of charges or orbitals that would open a gap can be missed."]}, "run_times": {"this_property": ["r²SCAN+U single point with electric field gradients, 2 runs (34 atoms, spin-polarised): 3.7 min (5×5×5 k-mesh) and 8.7 min (294 k-points) on 16 vCPUs (AMD EPYC).", "r²SCAN+U single point (34 atoms, 6×6×6 k-mesh, spin-polarised): 7.3 min on 16 vCPUs (AMD EPYC).", "Together these used 5.3 vCPU-hours."]}}